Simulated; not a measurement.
{"formula": "VSi2", "space_group": "P6_422", "property": "sound speeds, the Debye temperature, and rough estimates of the thermal conductivity", "method": {"name": "Christoffel's equation for sound, starting from the crystal as relaxed in optB88-vdW", "program": "VASP 6.6.1", "run_in": "optB88-vdW", "by_quantity": ["Debye temperature, longitudinal speed of sound, transverse speed of sound: optB88-vdW, from the elastic constants"], "in_general": "The elastic constants, from strained cells in the ground state's own method, give the speeds and the Debye temperature. Cahill's model gives the conductivity of a glass, and Slack's formula a rough one for the crystal, with no scattering calculated and the anharmonicity guessed from Poisson's ratio. In our test on 51 measured crystals, with r²SCAN's elastic constants, Slack's was typically off by a factor of 2.6, either way. The ground state's own program gives the stresses. Our own scripts fit the elastic constants to them, and apply the published formulas."}, "structure": {"cell": {"a": 4.588, "c": 6.377}, "sites": [["V", "3c", 0.5, 0, 0], ["Si", "6i", 0.1629, 0.3258, 0]], "relaxed_in": "optB88-vdW", "starting_structure": "a measured one from the Crystallography Open Database"}, "values": {"longitudinal_sound_speed_of_a_polycrystal_in_km/s": 8.76, "shear_sound_speed_of_a_polycrystal_in_km/s": 5.53, "Debye_mean_of_the_sound_speeds_in_km/s": 6.08, "highest_sound_speed_in_any_direction_in_km/s": 9.48, "lowest_sound_speed_in_any_direction_in_km/s": 5.35, "acoustic_impedance_of_a_polycrystal_in_MRayl": 40.2, "Debye_temperature_from_the_elastic_constants_in_K": 772, "least_lattice_thermal_conductivity_at_300_K_by_Cahill's_model_in_W/(m_K)": 1.45, "lattice_thermal_conductivity_at_300_K_by_Slack's_formula_in_W/(m_K)": null}, "notes_on_the_results": {"notes": ["Sound, from the elastic constants by VASP's optB88-vdW: in a polycrystal 8.76 km/s lengthwise and 5.53 in shear, from a bulk modulus of 165 GPa, a shear modulus of 140 GPa and a density of 4.59 g/cm³. Its acoustic impedance is 40.2 MRayl.", "The three waves' speeds in km/s are 8.62, 5.58 and 5.35 along a; 9.48, 5.35 and 5.35 along c. Over all directions they range from 5.35 to 9.48.", "Debye temperature: 772 K, from a mean speed of 6.08 km/s, which is over the single crystal's directions and weights the slowest waves most.", "Cahill's model gives 1.45 W/(m K) at 300 K for the conductivity that its lattice would have as a glass, which is roughly the least that it could have.", "In optB88-vdW it is a metal, whose electrons carry and scatter heat, so Slack's estimate is left out."]}, "run_times": {"this_calculation": ["The learned potential PET-OMat, finite-difference Hessian to precondition DFT's relaxation, 4 runs (9 atoms): 9 to 10 s each on 4 vCPUs (AMD EPYC), summing to 39 s.", "VASP, optB88-vdW relaxation in a fixed cell for the elastic constants, 4 runs (9 atoms, 1,521 k-points): from 2.7 min (2 steps) to 10 min (3 steps) on 16 vCPUs, summing to 26 min.", "Together these used 6.9 vCPU-hours."]}}